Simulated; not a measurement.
{"formula": "GeAs4Se8", "space_group": "F-43m", "property": "Pockels effect", "method": {"name": "r²SCAN perturbation theory for χ⁽²⁾, the Raman tensors and the Born charges, and r²SCAN+rVV10 finite displacements for the vibrations at Γ, in a clamped cell at 0 K and at low optical frequency", "program": "The DFT code, with our own scripts for combining those by Veithen, Gonze and Ghosez's formula", "known_error": "In our tests on three crystals whose gaps in r²SCAN are under 1.5 eV, CdSe's r was 0.9 times the measured one, GaAs's 1.4 times, and CuCl's had the wrong sign."}, "notes": ["r is in Voigt's notation, with x, y and z along a, b and c. Symmetry gives the entries that aren't listed, and all change sign in the inverted crystal.", "Each largest value is over all polarisations of the light and directions of the field. The field's sense, which isn't given, is the one that makes r positive, and its parts' signs follow that.", "A field E changes the refractive index n by −n³rE/2.", "A direction in square brackets is a lattice vector's."], "caution": "The crystal's structure or ground state is in some doubt; see the notes after the results.", "structure": {"cell": {"a": 10.975}, "sites": [["Ge", "4a", 0, 0, 0], ["As", "16e", 0.3858, 0.3858, 0.3858], ["Se", "16e", 0.1243, 0.1243, 0.1243], ["Se", "16e", 0.6191, 0.6191, 0.6191]], "relaxed_in": "r²SCAN+rVV10", "starting_structure": "a calculated one from the Open Quantum Materials Database"}, "values": {"largest_r_pm_per_V": 2.76, "largest_n3r_pm_per_V": 142, "largest_n3r_over_the_permittivity_along_the_field_pm_per_V": 4.81, "of_the_largest_r": {"light_polarised": "along [111]", "field": "along [111]", "electrons_part_pm_per_V": 1.26, "ions_part_pm_per_V": 1.5, "clamped_permittivity_along_the_field": 29.5, "vibrations_that_give_most": [{"frequency_cm-1": 102, "part_pm_per_V": 1.04, "kinetic_energy": "85% on Se and 15% on As"}, {"frequency_cm-1": 81, "part_pm_per_V": 0.33, "kinetic_energy": "38% on As, 37% on Se and 25% on Ge"}, {"frequency_cm-1": 262, "part_pm_per_V": -0.31, "kinetic_energy": "55% on Ge and 38% on Se"}]}, "r_pm_per_V": {"r41": 2.39}, "electrons_parts_pm_per_V": {"r41": 1.09}, "ions_parts_pm_per_V": {"r41": 1.3}, "refractive_index": 3.718}, "ground_state": {"method": "r²SCAN+rVV10", "program": "dft", "energy_above_hull_meV_per_atom": 47, "magnetic_order": "none"}, "notes_on_the_results": {"notes": ["The electrons' response keeps r²SCAN's own gap, which is about 0.9 eV on its k-mesh, though a mesh can miss the band edges. The cell is clamped, as above its acoustic resonances, so the part that a piezoelectric strain adds is left out.", "The product n³r is largest for about the same light and field as r.", "The ratio of n³r to the clamped permittivity along the field is largest for about the same light and field as r.", "The remaining notes are on the crystal's structure and ground state.", "At its size, the gap in r²SCAN+rVV10 is typically 20 to 40% too narrow, by our tests, and can be under half the real one."]}, "run_times": {"this_property": ["r²SCAN DFPT Raman tensors and χ⁽²⁾ with their ground state (13 atoms, 3×3×3 k-mesh, 6×6×6 k-mesh for the density and further k-points of its own for the field's response): 10 min on 16 vCPUs (Intel Xeon).", "r²SCAN+rVV10 finite-difference Γ-point phonons with their ground state (13 atoms, 4×4×4 k-mesh): 44 s on 16 vCPUs (AMD EPYC).", "r²SCAN DFPT permittivity and Born charges with their ground state (13 atoms, 4×4×4 k-mesh, 6×6×6 k-mesh for the density and further k-points of its own for the field's response): 45 s on 16 vCPUs (AMD EPYC).", "Together these used 3.2 vCPU-hours."]}}